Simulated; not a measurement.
{"formula": "NaIn(IO3)4", "space_group": "P2_1/c", "property": "band gap under pressure", "method": {"name": "r²SCAN+rVV10, from cells of slightly less and more volume with the shape and atoms relaxed, at 0 K", "program": "dft", "known_error": "In our tests of r²SCAN on nine mostly stiff crystals without moments, the gap's dE/d ln V was on average 1.0 eV from the measured one and its dE/dP 7 meV per GPa, though a soft crystal's error per GPa can be many times that."}, "notes": ["The slopes leave out spin–orbit coupling, which can change them.", "The remaining notes are on the crystal's structure and ground state.", "The gap in r²SCAN+rVV10 is typically 20 to 30% too narrow, by our tests."], "caution": "Some of these results are doubtful; see the notes after them.", "structure": {"cell": {"a": 7.222, "b": 4.897, "c": 15.388, "beta": 101.09}, "sites": [["Na", "2a", 0, 0, 0], ["In", "2b", 0.5, 0, 0], ["I", "4e", 0.1672, 0.0753, 0.3371], ["I", "4e", 0.3169, 0.5125, 0.1413], ["O", "4e", 0.0469, 0.7336, 0.7066], ["O", "4e", 0.1026, 0.1615, 0.5953], ["O", "4e", 0.2448, 0.1799, 0.9277], ["O", "4e", 0.2978, 0.7436, 0.5481], ["O", "4e", 0.3279, 0.188, 0.2665], ["O", "4e", 0.496, 0.2118, 0.6078]], "relaxed_in": "r²SCAN+rVV10", "starting_structure": "a calculated one from the Materials Project"}, "values": {"gap_slope_with_pressure_meV_per_GPa": 15.4, "gap_slope_with_log_volume_eV": -0.62, "least_direct_gap_slope_with_log_volume_eV": -0.45, "hydrostatic_bulk_modulus_GPa": 40.5}, "ground_state": {"method": "r²SCAN+rVV10", "program": "dft", "energy_above_hull_meV_per_atom": 0, "band_gap_eV": 3.65, "band_gap_with_spin_orbit_eV": 3.59, "magnetic_order": "none"}, "notes_on_the_results": {"notes": ["With 2% less and more volume (steps of 0.02 in ln V), and the shape and atoms relaxed, the pressure changes by +0.85 and −0.77 GPa, which is a bulk modulus of 40.5 GPa. Each 1% of volume changes a by 0.21%, b by 0.47% and c by 0.32%, and the angles too.", "The r²SCAN+rVV10 gap changes by +13 meV when squeezed and by −12 meV when stretched, so dE/d ln V is −0.62 eV and dE/dP is 15.4 meV per GPa.", "The least direct gap changes by +9 meV when squeezed and by −9 meV when stretched, so its dE/d ln V is −0.45 eV and its dE/dP is 11.2 meV per GPa.", "A slope of under 1 eV in the volume is within the method's error, so even its sign is unsure."]}, "run_times": {"this_property": ["r²SCAN+rVV10 relaxation in a fixed cell, 7 runs (36 atoms, 80 k-points): from 24 s (1 step) to 64 s (7 steps) on 16 vCPUs (AMD EPYC), summing to 5.8 min.", "r²SCAN+rVV10 single point with band energies, 3 runs (36 atoms, 24 k-points, bands at 39 k-points): 12 to 24 s each on 16 vCPUs (AMD EPYC), summing to 52 s.", "Together these used 1.8 vCPU-hours."]}}